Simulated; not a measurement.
{"material": "amorphous Si₆₂C₃₈ at 2.430 g/cm³", "nominal_atomic_percent": {"C": 38.0, "Si": 62.0}, "how_its_cells_were_made": "Learned potentials (NEPs) cooled 6 melts of about 100 atoms (starting temperature 3300 to 3500 K) at 7.7 to 120 K/ps, at the stated density. Of several coolings of each, the amorphous one of lowest energy was annealed by the learned potential PET-MAD. The amorphous ones were 6 from the NEP fitted to PBEsol. VASP, in r²SCAN+rVV10 without spin, then relaxed each glass's atoms at 0 K. Springs hindered gas molecules from forming while it was hot. The density is an input. So fast a quench leaves far more dangling bonds than a real film has, and the composition may really crystallise or unmix.", "cell": "Number 3 of 6. One cell's values scatter about the glass's.", "atoms_in_the_cell": {"C": 38, "Si": 62}, "structure": {"method": "A learned potential's quench, last relaxed in r²SCAN+rVV10 by our DFT code.", "cubic_cell_side_angstrom": 11.452, "positions_angstrom": {"C": [[7.74, 8.43, 1.31], [1.69, 7.48, 0.32], [7.16, 6.58, 10.4], [4.96, 0.41, 10.17], [1.73, 10.5, 7.39], [3.79, 6.07, 9.89], [1.22, 5.54, 9.57], [0.04, 8.33, 5.89], [4.79, 4.52, 1.3], [10.84, 9.47, 1.2], [2.75, 4.54, 7.19], [11.21, 0.23, 5.29], [10.12, 6.95, 10.95], [3.09, 3.52, 3.53], [9.03, 9.2, 10.09], [0.98, 1.9, 8.04], [2.34, 0.66, 3.66], [1.59, 5.93, 4.92], [1.79, 10.71, 0.96], [7.04, 10.01, 7.69], [9.86, 2.38, 7.16], [0.28, 10.86, 10.03], [11.04, 5.28, 7.17], [4.8, 7.75, 0.68], [3.32, 6.51, 2.78], [0.8, 3.08, 5.22], [8.11, 0.69, 9.42], [1.88, 4.34, 0.84], [3.42, 3.03, 9.62], [9.93, 10.42, 7.56], [8.05, 9.05, 5.17], [2.71, 7.55, 7.26], [8.98, 7.4, 7.67], [0.29, 8.2, 8.81], [3.09, 9.21, 9.88], [3.41, 1.77, 0.97], [6.19, 9.61, 10.47], [3.26, 1.69, 6.39]], "Si": [[4.46, 7.66, 6.43], [2.13, 10.6, 10.62], [3.3, 11.35, 6.56], [7.53, 10.61, 4.46], [0.34, 5.98, 3.52], [1.25, 0.27, 8.73], [9.69, 0.23, 3.99], [6.1, 3.72, 0.43], [2.01, 8.87, 8.32], [7.34, 6.82, 2.33], [11.42, 10.19, 6.45], [8.96, 0.73, 7.6], [6.88, 0.25, 6.73], [10.95, 3.83, 3.99], [2.53, 2.25, 4.68], [8.15, 6.09, 6.5], [1.28, 8.93, 1.45], [1.83, 6.08, 1.63], [7.62, 10.26, 9.51], [10.29, 1.56, 1.28], [0.04, 1.82, 6.33], [2.83, 8.28, 3.32], [1.81, 7.63, 5.58], [5.35, 3.35, 9.69], [11.11, 4.73, 9.03], [3.14, 5.24, 4.11], [9.99, 5.08, 11.23], [3.32, 3.45, 1.74], [4.27, 4.94, 6.1], [10.83, 2.54, 8.81], [7.76, 5.35, 0.37], [4.7, 10.07, 9.47], [4.61, 9.27, 1.87], [10.68, 9.81, 3.01], [3.5, 1.47, 10.65], [9.46, 1.42, 10.49], [11.42, 11.11, 0.44], [5.22, 9.73, 7.23], [6.47, 8.05, 11.36], [10.59, 7.85, 4.26], [3.39, 7.63, 10.92], [5.66, 10.91, 0.29], [6.89, 9.96, 2.16], [8.76, 7.36, 9.59], [0.47, 7.11, 10.36], [8.32, 7.35, 4.48], [10.58, 9.66, 9.17], [5.95, 6.01, 7.26], [8.5, 9.16, 6.95], [4.93, 6.28, 1.88], [1.15, 4.69, 6.19], [6.29, 1.3, 9.02], [2.77, 0.47, 1.93], [10.87, 7.23, 7.36], [2.58, 4.61, 10.52], [2.72, 2.76, 7.82], [9.66, 4.18, 6.28], [5.65, 5.71, 9.52], [0.89, 11.18, 3.94], [9.44, 8.53, 0.38], [2.62, 6.0, 8.36], [0.03, 3.73, 1.25]]}}, "density": {"method": "It's an input.", "g_per_cm3": 2.43}, "pressure": {"method": "The static pressure at that density, in r²SCAN+rVV10 by our DFT code.", "known_error": "It was within 1.5 GPa of VASP's in 19 films. It depends on the quench, and isn't a prediction of a deposited film's stress.", "gpa": -3.7}, "thermal_conductivity": {"method": "Calculated by the harmonic theory of Allen and Feldman, in r²SCAN+rVV10 without spin, by our plane-wave PAW DFT code. That relaxed the cell's atoms again at its volume, to 0.003 eV/Å, and found its force constants by perturbation theory, at 500 eV and the k-point (¼, ¼, ¼). They were interpolated to 4×4×4 wavevectors. The long-ranged forces of the Born charges are left out in this cell, where the filled and empty levels at that k-point, which may be a defect's, lie within 0.5 eV, and the levels there are smeared by 0.05 eV. A mode's diffusivity sums its couplings to the others by the heat flux, and we gave that sum's delta function a Gaussian's standard deviation of 1.5 meV, which is four spacings of the lower half of the modes. The modes have Bose–Einstein statistics, and the structure is frozen at every temperature. Anharmonicity, the long free paths of sound waves, any electrons' heat and a film's interfaces are left out.", "known_error": "It failed its check, and can read far too low. For 17 films of silicon nitride, silicon and carbon at room temperature, it gave a median 0.7 of the measured value, and 0.4 to 1.0 for eight in ten. It told them apart no better than one constant does. Hydrogenated silicon came out at a third of the measured value, and a bulk diamond-like carbon at under a tenth. Three carbon films read 0.8 to 1.5 at room temperature, and 0.4 to 0.9 at 100 K.", "cautions": ["Some of these results are doubtful; see the notes after them."], "at_300_k_w_per_m_k": 0.829, "along_x_y_and_z_at_300_k_w_per_m_k": [0.769, 0.876, 0.842], "by_temperature_w_per_m_k": {"100 K": 0.377, "150 K": 0.568, "200 K": 0.693, "250 K": 0.775, "300 K": 0.829, "400 K": 0.893, "500 K": 0.928, "600 K": 0.948}, "notes_on_the_results": {"cautions": ["In this cell, halving or doubling the Gaussian changes the value at 100 K by 14%."]}}, "notes_on_the_results": {"remarks": ["The cells that count have small voids, as 2% of their volume lies over 2.5 Å from any atom."]}, "run_times": ["r²SCAN+rVV10 relaxation, perturbation theory and Allen–Feldman sums in our DFT code (100 atoms): 618 s on 16 vCPUs (AMD EPYC)."]}